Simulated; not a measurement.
{"formula": "Rb2NaCeF6", "space_group": "I4/m", "property": "band gap", "method": {"name": "HSE06, without phonons or spin–orbit coupling", "program": "dft", "known_error": "We have no test on such magnets, and in our tests on 44 magnetic insulators of 3d metals HSE06 missed the measured gap by 0.7 eV on average."}, "notes": ["Coordinates of k are in the reciprocal axes of the conventional cell.", "The remaining notes are on the crystal's structure and ground state.", "r²SCAN+U can choose the wrong magnetic order, or give one to a crystal that really has none."], "caution": "The crystal's structure or ground state is in some doubt; see the notes after the results.", "values": {"band_gap_eV": 4.06, "gap_type": "direct", "valence_top_at": "Γ", "conduction_bottom_at": "Γ", "least_direct_gap_eV": 4.06, "sizes_of_the_largest_moments_within_atomic_spheres_μB": {"Ce": 0.93}}, "structure": {"cell": {"a": 6.321, "c": 9.183}, "sites": [["Rb", "4d", 0, 0.5, 0.25], ["Na", "2a", 0, 0, 0], ["Ce", "2b", 0, 0, 0.5], ["F", "4e", 0, 0, 0.2503], ["F", "8h", 0.1957, 0.3039, 0]], "relaxed_in": "r²SCAN+U (U = 1 eV on Ce)", "starting_structure": "a guess, made by putting other elements into another crystal's structure, and relaxing or resizing it with learned potentials"}, "ground_state": {"method": "r²SCAN+U", "program": "dft", "energy_above_hull_meV_per_atom": 33, "band_gap_eV": 2.39, "magnetic_order": "ferromagnetic", "kind_of_order_is_decided_in_this_method": false}, "notes_on_the_results": {"notes": ["Both edges belong to the majority spin.", "The valence bands are as high at the zone-boundary point k = (0.5, 0.5, 0.5), to within 0.01 eV.", "The remaining notes are on the crystal's structure and ground state.", "The magnetic order is undecided, since the lowest states are too close to rank with confidence."]}, "run_times": {"this_property": ["HSE06 single point (10 atoms, 4×4×4 k-mesh, spin-polarised): 48 s on 16 vCPUs (Intel Xeon)."]}}